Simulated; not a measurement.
{"formula": "HfZrRh2Bi2", "space_group": "Pm", "property": "band gap under pressure", "method": {"name": "r²SCAN, from cells of slightly less and more volume with the shape and atoms relaxed, at 0 K", "program": "dft", "known_error": "In our tests of r²SCAN on nine mostly stiff crystals without moments, the gap's dE/d ln V was on average 1.0 eV from the measured one and its dE/dP 7 meV per GPa, though a soft crystal's error per GPa can be many times that."}, "notes": ["The slopes leave out spin–orbit coupling, which can change them."], "caution": "The crystal's structure or ground state is in some doubt; see the notes after the results.", "structure": {"cell": {"a": 9.041, "b": 4.52, "c": 13.561, "beta": 109.47}, "sites": [["Hf", "1a", 0, 0, 0], ["Hf", "1a", 0.2497, 0, 0.5003], ["Hf", "1a", 0.4999, 0, 0.0002], ["Hf", "1b", 0.1252, 0.5, 0.7503], ["Zr", "1a", 0.7504, 0, 0.5007], ["Zr", "1b", 0.3748, 0.5, 0.2502], ["Zr", "1b", 0.6252, 0.5, 0.7507], ["Zr", "1b", 0.8751, 0.5, 0.25], ["Rh", "1a", 0.1877, 0, 0.8751], ["Rh", "1a", 0.4365, 0, 0.3759], ["Rh", "1a", 0.688, 0, 0.8765], ["Rh", "1a", 0.9391, 0, 0.3757], ["Rh", "1b", 0.062, 0.5, 0.1239], ["Rh", "1b", 0.311, 0.5, 0.625], ["Rh", "1b", 0.5617, 0.5, 0.1241], ["Rh", "1b", 0.8144, 0.5, 0.6263], ["Bi", "1a", 0.1248, 0, 0.2497], ["Bi", "1a", 0.3747, 0, 0.7503], ["Bi", "1a", 0.6249, 0, 0.2502], ["Bi", "1a", 0.8758, 0, 0.751], ["Bi", "1b", 0.0004, 0.5, 0.5004], ["Bi", "1b", 0.2498, 0.5, 0.9996], ["Bi", "1b", 0.4999, 0.5, 0.5009], ["Bi", "1b", 0.75, 0.5, 0.0003]], "relaxed_in": "r²SCAN", "starting_structure": "a calculated one from the Open Quantum Materials Database"}, "values": {"gap_slope_with_pressure_meV_per_GPa": 53.4, "gap_slope_with_log_volume_eV": -7.29, "least_direct_gap_slope_with_log_volume_eV": -7.29, "hydrostatic_bulk_modulus_GPa": 136}, "ground_state": {"method": "r²SCAN", "program": "dft", "energy_above_hull_meV_per_atom": 0, "band_gap_eV": 0.95, "band_gap_with_spin_orbit_eV": 0.95, "magnetic_order": "none"}, "notes_on_the_results": {"notes": ["With 2% less and more volume (steps of 0.02 in ln V), and the shape and atoms relaxed, the pressure changes by +2.85 and −2.60 GPa, which is a bulk modulus of 136 GPa. Each 1% of volume changes a by 0.33%, b by 0.33% and c by 0.34%, and the angles too.", "The r²SCAN gap changes by +142 meV when squeezed and by −150 meV when stretched, so dE/d ln V is −7.29 eV and dE/dP is 53.4 meV per GPa.", "The gap stays direct, so the least direct gap has nearly the same slope.", "The remaining notes are on the crystal's structure and ground state.", "Spin–orbit coupling narrows the gap in r²SCAN little, if at all. In our tests on such compounds of Pb, Bi or Po, that gap was typically 20 to 30% narrower than HSE06's, which may itself be too wide."]}, "run_times": {"this_property": ["r²SCAN relaxation in a fixed cell, 7 runs (24 atoms, 80 k-points): from 52 s (1 step) to 2.6 min (3 steps) on 16 vCPUs, summing to 11 min.", "r²SCAN single point with band energies, 3 runs (24 atoms, bands at 30 k-points): from 33 s (18 k-points) to 49 s (48 k-points) on 16 vCPUs (Intel Xeon), summing to 2.0 min.", "Together these used 3.4 vCPU-hours."]}}